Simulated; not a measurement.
{"formula": "Sc2MgCo", "space_group": "P4/mmm", "property": "relaxed structure and formation energy", "method": {"name": "r²SCAN", "program": "dft", "known_error": "On magnetic metals in our tests, it missed measured formation enthalpies by 0.08 eV per atom and volumes by 2% on average. Its competing phases and elements may have used any of our builds. Put on one zero, their energies agreed within 0.13 meV per atom in nine of ten, but about one magnetic run in fifty ended in another state."}, "notes": ["A learned potential took the relaxation's first steps, and DFT finished it. No distortion of lower symmetry was looked for, except any that an order of spins or orbitals brings, so the crystal may be unstable against one.", "The hull is built from a list of measured and predicted phases of these elements, in the same method. Most of those were relaxed by a learned potential and then loosely by DFT, which in a few left the potential's cell as it was.", "In our tests the cohesive energies of 22 transition metals missed by 0.4 eV per atom on average, and a compound carries its elements' errors in proportion.", "The states at the Fermi level are averaged over about 0.1 eV.", "The formation energy is relative to hcp Sc (ferromagnetic in r²SCAN, unlike the real metal; the moments lower that metal by about 40 meV per Sc atom), hcp Mg and ferromagnetic fcc Co (lower in r²SCAN than its usual form).", "Our list of phases has no other structure of this formula, so none was compared.", "r²SCAN puts the magnetic metals Cr, Fe and Co too low in energy beside many of their compounds, so one that has been made can seem unstable, most of all where that element is among its competing phases. In our tests, the formation energies of CoSb, Co₂P, Zr₂Co, HfCo₂, FeGe, FeSi and Cr₃Si lay about 0.1 to 0.2 eV per atom above measured ones, but those of Pt's alloys with Cr or Fe (CrPt₃, FePt, FePt₃ and Fe₃Pt) lay about as far below.", "r²SCAN can give a metal moments that are too large, or that the real one lacks, and can choose the wrong order."], "values": {"formation_energy_eV_per_atom": -0.228, "energy_above_hull_meV_per_atom": 0, "cohesive_energy_eV_per_atom": 3.85, "band_gap_eV": 0.0, "states_at_fermi_level_per_eV_per_atom": 0.3, "unenhanced_sommerfeld_coefficient_mJ_per_K2_per_mol_of_atoms": 0.71, "density_g_per_cm3": 3.64, "volume_Å3_per_atom": 19.77, "magnetic_order": "ferromagnetic", "kind_of_order_is_decided_in_this_method": true, "net_moment_μB_per_formula_unit": 1.04, "dimensions_of_bonding": 3, "is_polar": false, "nearest_neighbours_Å": {"Sc–Co": 2.72, "Mg–Mg": 3.2}, "neighbours": {"Sc": "4 Co at 2.72 Å, 5 Sc (1 at 3.02 and 4 at 3.20 Å) and 4 Mg at 3.27 Å", "Mg": "4 Mg at 3.20 Å and 8 Sc at 3.27 Å [cuboctahedron]", "Co": "8 Sc at 2.72 Å [cube]"}, "shortest_distances_of_other_pairs_Å": {"Co–Co": 3.2, "Mg–Co": 3.87}, "lowest_mixture_of_other_formulas": [{"formula": "Sc3MgCo2", "space_group": "P4/mmm", "share_of_atoms": 0.5, "formation_energy_eV_per_atom": -0.259, "structure_is_from": "OQMD"}, {"formula": "Sc2Mg2Co", "space_group": "I4/mmm", "share_of_atoms": 0.417, "formation_energy_eV_per_atom": -0.19, "structure_is_from": "Alexandria"}, {"formula": "Sc", "share_of_atoms": 0.083}], "energy_above_that_mixture_meV_per_atom": -19}, "structure": {"cell": {"a": 3.195, "c": 7.747}, "sites": [["Sc", "2g", 0, 0, 0.3048], ["Mg", "1c", 0.5, 0.5, 0], ["Co", "1d", 0.5, 0.5, 0.5]], "relaxed_in": "r²SCAN", "before_relaxation": {"source": "a guess, made by putting other elements into another crystal's structure, and relaxing or resizing it with learned potentials", "space_group": "P4/mmm", "cell": {"a": 3.16, "c": 7.859}, "sites": [["Sc", "2g", 0, 0, 0.3056], ["Mg", "1c", 0.5, 0.5, 0], ["Co", "1d", 0.5, 0.5, 0.5]]}}, "notes_on_the_results": {"notes": ["The relaxed crystal is itself among the listed phases, one built by analogy with a form of Sc₂CoCd."]}, "run_times": {"relaxation_and_ground_state": ["The learned potential PET-OMat, first guess at the structure, which DFT may not use (4 atoms): 9 s on 4 vCPUs (AMD EPYC).", "r²SCAN single point, 11 runs: from 5 s (4 atoms, 384 k-points, light settings) to 16 s (8 atoms, 256 k-points, spin-polarised, light settings) on 4 vCPUs (AMD EPYC), summing to 1.8 min.", "r²SCAN single point, 3 runs (spin-polarised): from 11 s (16 atoms, 96 k-points, light settings) to 19 s (8 atoms, 1,350 k-points) on 16 vCPUs (AMD EPYC), summing to 42 s.", "r²SCAN relaxation (4 atoms, 486 k-points, spin-polarised, 6 steps): 19 s on 4 vCPUs (AMD EPYC).", "r²SCAN relaxation, 3 runs (spin-polarised, 5 steps): from 10 s (8 atoms, 256 k-points) to 35 s (4 atoms, 2,700 k-points) on 16 vCPUs (AMD EPYC), summing to 62 s.", "r²SCAN single point with band energies (4 atoms, 2,700 k-points, bands at 256 k-points, spin-polarised): 16 s on 16 vCPUs (AMD EPYC).", "Together these used 41 vCPU-minutes."]}}